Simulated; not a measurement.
{"subject": "Diffusion of one Co adatom on Ru(0001) with Mg in a quarter of its top layer", "series": ["Adatoms on Ru(0001) with Mg in a quarter of its top layer, in which the adatom changes", "Co adatoms on Ru(0001), with a solute in a quarter of its top layer, in which the solute changes"], "substrate": "The cell has Mg₄Ru₆₀ and one adatom, in 10.76 × 10.76 Å at 60°, and is 21.9 Å high. It was cut from the hcp crystal (a = 2.691 Å in PBEsol, and r²SCAN+rVV10's c/a of 1.577), with close-packed rows along x, and its lowest 32 atoms are held. The added element's arrangement is a chosen model, p(2×2), and wasn't compared with others, such as mixed, clustered or misfitted ones. The clean slab was relaxed in each semilocal method, also from one random shake, which found nothing lower by over 0.02 eV. No other reconstruction was tried, whatever the real face does.", "method": {"PBEsol": "Plane-wave PAW in the DFT code, with a cutoff of 420 eV (the middle of a smooth one), 3 × 3 k-points centred on Γ, Gaussian smearing of 0.15 eV extrapolated to zero, and a dipole correction. Spin is collinear, with a free moment. Each site and saddle is converged to 0.03 eV/Å on DFT's own forces, and each saddle's DFT curvature along its path is negative or nearly zero, unless a doubt says otherwise. Forces had an SCF tolerance of 1e-6 eV an atom, which is looser than the default. Each energy had the default, and the program's search for lower electronic states. In a magnetic slab that search keeps the order of the slab's moments.", "r²SCAN+rVV10": "Converged in the same way at its own lattice constant (+0.2%), with a cutoff of 510 eV. Its points began at PBEsol's, and it had no search of its own for other sites or paths.", "RPBE": "Converged in the same way at its own lattice constant (+1.6%), with a cutoff of 420 eV. Its points began at PBEsol's, and it had no search of its own for other sites or paths.", "search": "The learned potential PET-OMat-S v1.0.0, corrected to this case's 46 PBEsol points, proposed the structures. From 16 unlike places it found 2 sites and traced 3 paths between sites, and 5 exchanges with one surface atom, of which DFT followed the lowest if it came within about 0.6 eV of the hops. Every energy here is DFT's, but which sites a saddle joins, and the stability of each point in other directions, rest on that corrected potential.", "left_out": "The energies have no zero-point or thermal part, and no spin–orbit coupling. The cell is neutral, and the surface has no defects but those named."}, "known_errors": ["No measurement on a strained, capped, alloyed or partly covered metal was compared. Against 87 measured barriers on flat faces, mostly of metals, r²SCAN+rVV10's median error is 26% (0.08 eV), more often too high than too low, which misses our mark of 20%. Between cases that share an adatom or a substrate and differ by over 0.1 eV, it has the right order in 169 of 186 pairs, with a mean error of 47% of the mean difference. The measurements have errors too, and those of different laboratories sometimes differ severalfold. On the 67 that all three have, the median errors are 25% in r²SCAN+rVV10, 26% in PBEsol and 19% in RPBE.", "Against 26 measured adsorption energies of metal atoms, nearly all on metals, r²SCAN+rVV10's median error is 26% (0.53 eV; always guessing the measured median gives 15%), and it binds too strongly in 21. That misses our mark of 10%.", "A harder search from other starts, begun on another potential, was made for 24 random cases of this sort. It changed none of 31 barriers by over 0.03 eV, and 2 more had a value in only one of the searches. Rearranged structures are only met by chance, and it met one over 0.1 eV below the usual search's lowest in 1 of those cases. In one its lowest site was 1.6 eV (20%) higher.", "In 15 random cases on flat metals, two more layers with a finer k-mesh and more vacuum changed barriers by a mean of 0.01 eV (2% of their mean size) and at most 0.03 eV, and adsorption energies by a mean of 0.04 eV (1% or less of their mean size) and at most 0.14 eV. In 1 case the larger cell gave no barrier. In one more the two cells' lowest sites were unlike structures, 2.8 eV apart.", "In 11 random cases on flat metals, a wider cell changed barriers by a mean of 0.01 eV (3% of their mean size) and at most 0.07 eV, and adsorption energies by a mean of 0.04 eV (1% of their mean size) and at most 0.11 eV. In one more the two cells' lowest sites were unlike structures, 1.1 eV apart."], "meanings": "An adsorption energy is from the clean slab and the free atom, and is negative where the atom binds. A barrier for hopping is the highest saddle on the lowest route that was found from the adatom's lowest site to a copy of it, less that site's energy. A structure counts as rearranged, and not as a site, if an atom of the slab has left its place, or if the adatom lies over 2 Å below where it would touch the slab from above (by covalent radii). In an exchange the adatom takes a surface atom's place, and that atom becomes the adatom. Its barrier also counts from the lowest site.", "doubts": ["Some of these results are doubtful; see the notes after them."], "energies_eV": {"barrier for hopping, in the easiest direction": {"PBEsol": 1.425, "r²SCAN+rVV10": 1.032, "RPBE": 1.141}, "barrier for exchange with a surface atom": {"PBEsol": 1.748, "r²SCAN+rVV10": 1.964, "RPBE": 1.641}, "adsorption energy": {"PBEsol": -5.156, "r²SCAN+rVV10": -4.312, "RPBE": -3.867}}, "agreement_between_methods": ["The barrier for hopping spans 0.393 eV among these 3 methods, or 33% of their mean size.", "The adsorption energy spans 1.289 eV among these 3 methods, or 29% of their mean size.", "Of the easiest hop and exchange, the easiest hop is lower in PBEsol, r²SCAN+rVV10 and RPBE.", "They agree on the sign of each energy that more than one of them gives."], "rates_per_second": {"about": "At 25, 100, 250 and 400 °C, for crossing one copy of that saddle from the site that its barrier counts from, by transition-state theory with no tunnelling or recrossing. Every method takes PBEsol's prefactors, which treat the adatom alone, on a held slab, as a quantum harmonic oscillator. The prefactors haven't been checked against measurements, and an error of 0.1 eV in a barrier changes a rate 49-fold at 25 °C and 5.6-fold at 400 °C.", "hopping, in the easiest direction": {"prefactor": "5.6e12, 5.6e12, 5.6e12, 5.5e12 (from vibrations of 4.5, 4.5 and 6.3 THz at the site, and 3.3 and 7.0 THz across the saddle)", "PBEsol": "4.6e-12, 3.2e-7, 1.0e-1, 1.2e2", "r²SCAN+rVV10": "2.0e-5, 6.5e-2, 6.4e2, 1.0e5", "RPBE": "2.9e-7, 2.2e-3, 5.7e1, 1.6e4", "fastest_over_slowest": "4.4e6, 2.0e5, 6.1e3, 8.8e2"}, "exchange with a surface atom": {"prefactor": "5.6e12, 5.6e12, 5.6e12, 5.5e12 (assumed to be that for hopping in the easiest direction, so these rates may be tenfold off or more)", "PBEsol": "1.6e-17, 1.4e-11, 8.1e-5, 4.5e-1", "r²SCAN+rVV10": "3.6e-21, 1.7e-14, 6.7e-7, 1.1e-2", "RPBE": "1.0e-15, 3.8e-10, 8.6e-4, 2.9e0", "fastest_over_slowest": "2.9e5, 2.3e4, 1.3e3, 2.6e2"}}, "routes_in_PBEsol": {"barrier for hopping, in the easiest direction": "Routes of this height span the whole plane. On the corrected potential one of them has 2 moves, of 3.1 and 3.1 Å, and advances by (5.4, 0.0) Å.", "barrier for exchange with a surface atom": "On the corrected potential the Ru atom that is pushed out ends 3.0 Å from where the adatom was."}, "sites_and_saddles_in_PBEsol": {"lowest site": {"place": "an hcp hollow (above an atom of the second layer)", "nearest_neighbours_A": "3 Ru at 2.31", "height_over_the_clean_slab's_outermost_atom_A": 0.95, "most_displaced_atom_of_the_slab": "Ru, by 0.21 Å", "adatom's_Bader_charge_e": -0.13, "adatom's_Hirshfeld_moment_muB": 1.52, "cell's_moment_muB": 1.69, "change_in_the_work_function_eV": -0.18, "atoms_around_the_adatom_A": "Co 0.00 0.00 0.00; Ru 1.49 -0.86 -1.54; Ru -1.49 -0.86 -1.54; Ru 0.00 1.72 -1.54; Mg 2.68 1.55 -0.87; Mg -2.69 1.55 -0.87; Mg 0.00 -3.10 -0.87; Ru 0.00 0.00 -3.60"}, "saddle of the hop": {"energy_over_the_lowest_site_eV": 1.425, "place": "0.6 Å from a bridge", "nearest_neighbours_A": "1 Ru at 2.18, 1 Mg at 2.54", "height_over_the_clean_slab's_outermost_atom_A": 1.32, "most_displaced_atom_of_the_slab": "Mg, by 0.16 Å", "adatom's_Bader_charge_e": -0.15, "adatom's_Hirshfeld_moment_muB": 1.79, "cell's_moment_muB": 1.69, "change_in_the_work_function_eV": -0.26, "adatom's_rough_share_of_the_motion_along_the_path": 0.94, "atoms_around_the_adatom_A": "Co 0.00 0.00 0.00; Ru -0.43 0.66 -2.03; Mg 1.05 -1.83 -1.42; Ru 2.18 0.63 -1.89; Ru -1.65 -1.62 -1.91; Mg -1.67 2.92 -1.22; Ru 0.99 3.07 -1.97; Ru -3.16 0.70 -1.93; Ru -0.38 -0.91 -4.03"}, "saddle of the exchange": {"energy_over_the_lowest_site_eV": 1.748, "nearest_neighbours_A": "1 Ru at 2.14, 2 Ru at 2.18", "height_over_the_clean_slab's_outermost_atom_A": -0.09, "most_displaced_atom_of_the_slab": "Ru, by 1.35 Å, with its neighbours 1 Co at 2.14, 2 Ru at 2.31 Å", "adatom's_Bader_charge_e": -0.23, "adatom's_Hirshfeld_moment_muB": 0.05, "cell's_moment_muB": 0.45, "change_in_the_work_function_eV": 0.08, "adatom's_rough_share_of_the_motion_along_the_path": 0.19, "atoms_around_the_adatom_A": "Co 0.00 0.00 0.00; Ru -1.83 -1.05 0.38; Ru 1.98 -0.75 -0.52; Ru 0.34 2.09 -0.52; Ru 0.34 0.19 -2.57; Mg 0.34 -2.87 0.08; Mg -2.32 1.73 0.08; Ru -0.98 -2.11 -2.57; Ru -2.32 0.20 -2.57; Mg 3.04 1.75 0.07; Ru 1.67 -2.16 -2.60; Ru -1.03 2.53 -2.60; Ru -2.37 -3.13 -0.50; Ru -3.89 -0.49 -0.50; Ru 3.05 0.23 -2.61; Ru 1.73 2.53 -2.61"}, "end of the exchange": {"nearest_neighbours_A": "1 Ru at 2.23, 3 Ru at 2.45, 2 Ru at 2.66", "height_over_the_clean_slab's_outermost_atom_A": -0.62, "most_displaced_atom_of_the_slab": "Ru, by 2.04 Å, with its neighbours 1 Co at 2.23, 2 Ru at 2.32 Å", "place": "in the place of the atom that it pushed out", "adatom's_Bader_charge_e": -0.25, "adatom's_Hirshfeld_moment_muB": 0.0, "change_in_the_work_function_eV": -0.16, "atoms_around_the_adatom_A": "Co 0.00 0.00 0.00; Ru -1.47 -0.84 1.45; Ru 2.45 -0.15 -0.05; Ru 1.10 2.19 -0.05; Ru 1.09 0.63 -2.10; Ru -0.25 -1.69 -2.04; Ru -1.59 0.63 -2.04; Mg 1.08 -2.41 0.62; Mg -1.55 2.14 0.62; Ru -1.61 -2.74 0.12; Ru -3.18 -0.02 0.12; Ru 2.41 -1.71 -2.06; Ru -0.28 2.95 -2.06; Ru -2.95 -1.70 -2.04; Ru -0.25 -0.15 -4.17"}, "other site 1": {"energy_over_the_lowest_site_eV": 0.273, "place": "an fcc hollow (above no atom of the second layer)", "nearest_neighbours_A": "3 Ru at 2.31", "height_over_the_clean_slab's_outermost_atom_A": 0.97, "most_displaced_atom_of_the_slab": "Ru, by 0.28 Å", "adatom's_Bader_charge_e": -0.13, "adatom's_Hirshfeld_moment_muB": 1.67, "cell's_moment_muB": 2.09, "change_in_the_work_function_eV": -0.16, "atoms_around_the_adatom_A": "Co 0.00 0.00 0.00; Ru 0.00 -1.75 -1.51; Ru 1.51 0.88 -1.51; Ru -1.51 0.88 -1.51; Mg 2.68 -1.54 -0.87; Mg -2.68 -1.54 -0.87; Mg 0.00 3.10 -0.87; Ru 1.35 -0.78 -3.64; Ru 0.00 1.57 -3.64; Ru -1.35 -0.78 -3.64"}}, "clean_surface": {"work_function_eV": {"PBEsol": 4.54, "r²SCAN+rVV10": 4.56, "RPBE": 4.31}, "largest_Hirshfeld_moment_of_an_atom_muB": {"PBEsol": 0.0, "r²SCAN+rVV10": 0.32, "RPBE": 0.0}}, "free_atom": {"moment_muB": {"PBEsol": 3.0, "r²SCAN+rVV10": 3.0, "RPBE": 3.0}}, "notes_on_the_results": {"doubts": ["The clean slab is magnetic in r²SCAN+rVV10 (up to 0.32 μB on an atom), but not in PBEsol and RPBE. That magnetism may be an error of the functional, which its values then carry."]}, "run_times": ["r²SCAN+rVV10 relaxation of a bulk metal in the DFT code (2 atoms): 12 s on 8 vCPUs (AMD EPYC).", "r²SCAN+rVV10 relaxation of a clean slab (64 atoms): 2,083 s on 16 vCPUs (AMD EPYC).", "PBEsol relaxation of a bulk metal in the DFT code (2 atoms): 8 s on 8 vCPUs (AMD EPYC).", "PBEsol relaxation of a clean slab, 2 runs (64 atoms): 71 to 288 s each on 16 vCPUs (AMD EPYC).", "search for sites and paths on the learned potential PET-OMat-S v1.0.0 (65 atoms): 224 s on 8 vCPUs (AMD EPYC).", "PBEsol single points that steer the search in the DFT code, 12 runs (65 atoms): 52 to 347 s each on 16 vCPUs (AMD EPYC, Intel Xeon).", "search for sites and paths on the learned potential PET-OMat-S v1.0.0, corrected to the DFT points so far, 4 runs (65 atoms): 239 to 485 s each on 8 vCPUs (AMD EPYC).", "PBEsol points that settle a minimum, and its search for lower states, in the DFT code, 3 runs (65 atoms): 185 to 457 s each on 16 vCPUs (AMD EPYC).", "PBEsol points that settle a saddle, and its search for lower states, in the DFT code, 4 runs (65 atoms): 320 to 444 s each on 16 vCPUs (AMD EPYC, Intel Xeon).", "PBEsol single point of a clean slab, with the search for lower states, in the DFT code (64 atoms): 282 s on 16 vCPUs (AMD EPYC).", "PBEsol states of a free atom in the DFT code (1 atoms): 26 s on 8 vCPUs (AMD EPYC).", "PBEsol single points for the adatom's vibrations in the DFT code, 3 runs (65 atoms): 281 to 806 s each on 16 vCPUs (AMD EPYC, Intel Xeon).", "r²SCAN+rVV10 single point of a clean slab, with the search for lower states, in the DFT code (64 atoms): 1,248 s on 16 vCPUs (AMD EPYC).", "r²SCAN+rVV10 states of a free atom in the DFT code (1 atoms): 152 s on 8 vCPUs (AMD EPYC).", "r²SCAN+rVV10 points that settle a minimum, and its search for lower states, in the DFT code, 2 runs (65 atoms): 1,146 to 1,308 s each on 16 vCPUs (AMD EPYC).", "r²SCAN+rVV10 points that settle a saddle, and its search for lower states, in the DFT code, 3 runs (65 atoms): 2,075 to 3,443 s each on 16 vCPUs (Intel Xeon).", "RPBE relaxation of a bulk metal in the DFT code (2 atoms): 8 s on 8 vCPUs (AMD EPYC).", "RPBE relaxation of a clean slab, 2 runs (64 atoms): 82 to 372 s each on 16 vCPUs (AMD EPYC, Intel Xeon).", "RPBE single point of a clean slab, with the search for lower states, in the DFT code (64 atoms): 280 s on 16 vCPUs (AMD EPYC).", "RPBE states of a free atom in the DFT code (1 atoms): 30 s on 8 vCPUs (AMD EPYC).", "RPBE points that settle a minimum, and its search for lower states, in the DFT code, 2 runs (65 atoms): 335 to 341 s each on 16 vCPUs (Intel Xeon).", "RPBE points that settle a saddle, and its search for lower states, in the DFT code, 3 runs (65 atoms): 480 to 523 s each on 16 vCPUs (AMD EPYC)."]}